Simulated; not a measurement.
{"formula": "Cu3SnO4", "space_group": "I-42m", "property": "relaxed structure and formation energy", "method": {"name": "r²SCAN+U (U = 3 eV on Cu)", "program": "dft", "known_error": "On oxides, oxysalts and halides of mono- and divalent Cu in our tests, each left out of the fit of its elements' energies, it missed measured formation enthalpies by 0.02 eV per atom on average. Its competing phases and elements may have used one too. Put on one zero, their energies agreed within 0.13 meV per atom in nine of ten, but about one magnetic run in fifty ended in another state."}, "notes": ["The values with spin–orbit coupling rest on a further run, with no atom moved and the spins started along c. All the others leave it out.", "The hull is built from a list of measured and predicted phases of these elements, in the same method. Most of those were relaxed by a learned potential and then loosely by DFT, which in a few left the potential's cell as it was.", "The energies of the metals with a U, and of O₂, F₂ and Cl₂, each have a shift that is fitted to measured formation enthalpies.", "The states at the Fermi level are averaged over about 0.1 eV.", "A label such as Cu1 counts that element's sites, in the structure's order.", "The formation energy is relative to Cu's fitted energy, grey Sn and O₂'s fitted energy.", "Our list of phases has no other structure of this formula, so none was compared.", "r²SCAN+U can choose the wrong magnetic order, or give one to a crystal that really has none."], "caution": "Some of these results are doubtful; see the notes after them.", "structure": {"cell": {"a": 4.77, "c": 8.992}, "sites": [["Cu", "2a", 0, 0, 0], ["Cu", "4d", 0, 0.5, 0.25], ["Sn", "2b", 0, 0, 0.5], ["O", "8i", 0.2522, 0.2522, 0.1164]], "relaxed_in": "r²SCAN+U (U = 3 eV on Cu)", "before_relaxation": {"source": "a guess, made by putting other elements into a known structure and scaling its cell", "space_group": "I-42m", "cell": {"a": 4.557, "c": 9.148}, "sites": [["Cu", "2a", 0, 0, 0], ["Cu", "4d", 0, 0.5, 0.25], ["Sn", "2b", 0, 0, 0.5], ["O", "8i", 0.2342, 0.2342, 0.1329]]}}, "values": {"formation_energy_eV_per_atom": -0.884, "energy_above_hull_meV_per_atom": 272, "band_gap_eV": 0.0, "states_at_fermi_level_per_eV_per_atom": 0.19, "unenhanced_sommerfeld_coefficient_mJ_per_K2_per_mol_of_atoms": 0.45, "density_g_per_cm3": 6.06, "volume_Å3_per_atom": 12.79, "magnetic_order": "ferromagnetic", "kind_of_order_is_decided_in_this_method": false, "net_moment_μB_per_formula_unit": 1.02, "formation_energy_with_spin_orbit_eV_per_atom": -0.882, "band_gap_with_spin_orbit_eV": 0.0, "states_at_fermi_level_with_spin_orbit_per_eV_per_atom": 0.19, "dimensions_of_bonding": 3, "is_polar": false, "nearest_neighbours_Å": {"Sn–O": 1.97, "Cu–O": 2.0}, "neighbours": {"Cu1": "4 O at 2.00 Å [CuO₄ tetrahedron, angles 106 to 117°]", "Cu2": "4 O at 2.07 Å [CuO₄ tetrahedron]", "Sn": "4 O at 1.97 Å [SnO₄ tetrahedron, angles 106 to 116°]", "O": "1 Sn at 1.97 Å and 3 Cu (1 at 2.00 and 2 at 2.07 Å)"}, "shortest_distances_of_other_pairs_Å": {"Cu–Cu": 3.28, "Cu–Sn": 3.28}, "lowest_mixture_of_other_formulas": [{"formula": "Cu2O", "space_group": "Pn-3m", "share_of_atoms": 0.375, "formation_energy_eV_per_atom": -0.575, "structure_is_from": "the Materials Project"}, {"formula": "SnO2", "space_group": "P4_2/mnm", "share_of_atoms": 0.375, "formation_energy_eV_per_atom": -1.968, "structure_is_from": "the Materials Project"}, {"formula": "CuO", "space_group": "C2/c", "share_of_atoms": 0.25, "formation_energy_eV_per_atom": -0.813, "structure_is_from": "the Materials Project"}], "energy_above_that_mixture_meV_per_atom": 272}, "notes_on_the_results": {"notes": ["DFT reaches this structure both by itself and after a learned potential has taken the relaxation's first steps. No distortion of lower symmetry was looked for, except any that an order of spins or orbitals brings, so the crystal may be unstable against one.", "The magnetic order is undecided, since the lowest states are too close to rank with confidence.", "Occupations of the d shells' natural orbitals, out of 1 for each spin, with U = 3 eV on Cu: Cu1, majority 1.00 × 2, 0.99 × 3 and minority 1.00 × 2, 0.99 × 2, 0.50; Cu2, majority 1.00 × 2, 0.99 × 3 and minority 0.99 × 2, 0.96 × 2, 0.94.", "The electrons with a U may settle in several states, and this is the lowest that a search found in this cell.", "It has no gap, as the valence and conduction bands overlap, by at least 0.27 eV.", "With spin–orbit coupling it has no gap, as the valence and conduction bands, of both spins together, overlap by at least 0.09 eV. Without it there is none, as they overlap by at least 0.10 eV. The two overlaps come from different k-points, so a change in them needn't all be the coupling's.", "The crystal comes out as a metal with its U, which suits insulators: a U favours moments, and an order of charges or orbitals that would open a gap can be missed."]}, "run_times": {"relaxation_and_ground_state": ["The learned potential PET-MAD, first guess at the structure, which DFT may not use (8 atoms): 11 s on 4 vCPUs (AMD EPYC).", "r²SCAN+U single point, 15 runs: from 7 s (8 atoms, 75 k-points, spin-polarised, light settings) to 35 s (16 atoms, 128 k-points, spin-polarised, light settings) on 4 vCPUs (AMD EPYC), summing to 4.4 min.", "r²SCAN+U single point, 4 runs (16 atoms, spin-polarised): from 13 s (128 k-points, light settings) to 49 s (512 k-points) on 16 vCPUs (AMD EPYC), summing to 96 s.", "r²SCAN+U search for the lowest filling of the orbitals, 3 runs (8 atoms, spin-polarised, light settings): from 7 s (3×3×3 k-mesh) to 39 s (32 k-points) on 4 vCPUs (AMD EPYC), summing to 57 s.", "r²SCAN+U relaxation (8 atoms, 400 k-points, spin-polarised, 5 steps): 17 s on 16 vCPUs (AMD EPYC).", "r²SCAN+U relaxation (8 atoms, 147 k-points, spin-polarised, 7 steps): 23 s on 4 vCPUs (AMD EPYC).", "r²SCAN+U single point with band energies, 2 runs (8 atoms, 1,024 k-points, spin-polarised): 23 s (bands at 199 k-points) and 32 s (bands at 625 k-points) on 16 vCPUs (AMD EPYC).", "r²SCAN+U single point with band energies (8 atoms, 1,024 k-points, bands at 8 k-points, spin-polarised): 35 s on 4 vCPUs (AMD EPYC).", "r²SCAN+U single point with density of states (8 atoms, 6×6×6 k-mesh, 12×12×12 k-mesh for the density of states, spin-polarised): 11 s on 16 vCPUs (AMD EPYC).", "r²SCAN+U+SOC single point with density of states (8 atoms, 6×6×6 k-mesh, 12×12×12 k-mesh for the density of states): 73 s on 16 vCPUs (AMD EPYC).", "r²SCAN+U+SOC single point with band energies (8 atoms, 6×6×6 k-mesh, bands at 14 k-points): 1.9 min on 4 vCPUs (AMD EPYC).", "Together these used 1.7 vCPU-hours."]}}